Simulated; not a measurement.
{"formula": "NiCu", "space_group": "P4/mmm", "property": "optical response and colour of a metal", "method": {"name": "r²SCAN", "program": "dft", "known_error": "In our tests on 21 metals, its reflectance near 633 nm missed the measured one by 4 percentage points in the median, but by 19 to 28 in copper, TiN and AuAl₂, and in an earlier test by 38 in VN."}, "notes": ["The spectrum is that of independent particles, without local fields or spin–orbit coupling. The free electrons' damping isn't calculated, but taken as 0.1 eV. The transitions between bands are smeared by 0.1 eV, and their lifetimes, which would smooth peaks and dips, are left out.", "A reflectance is a flat surface's at normal incidence, and the colour is that of its mirror reflection in daylight. They and ε are means over polarisations. The film is free-standing and has that mean ε, and the sunlight is AM1.5G. The sphere is far smaller than the wavelength, and a value for a range is a mean over photon energy.", "r²SCAN puts the filled d bands of Cu too high, so any transitions from them begin too low, in a true metal by some tenths of an eV. These are the figures of the magnetic order that is given, and can change much with that order. The plasma energy and colour can be far off if the moments are false.", "The lowest plasmon is taken as the first energy at which ε₁ rises through zero with an ε₂ under 2, or under 5 if that zero is sharp. The strongest peak of energy loss can lie far higher."], "caution": "The crystal's structure or ground state is in some doubt; see the notes after the results.", "structure": {"cell": {"a": 2.484, "c": 3.533}, "sites": [["Ni", "1a", 0, 0, 0], ["Cu", "1d", 0.5, 0.5, 0.5]], "relaxed_in": "r²SCAN", "starting_structure": "a calculated one from the Alexandria database"}, "values": {"unscreened_plasma_energy_of_free_electrons_eV": 6.39, "least_unscreened_plasma_energy_over_polarisations_eV": 6.13, "polarisation_of_plasmon_and_onset": "none, as they are those of the mean ε", "lowest_plasmon_eV": 4.84, "interband_onset_eV": null, "width_of_clear_window_above_plasmon_eV": 0.0, "reflectance_percent": {"450 nm": 56, "550 nm": 60, "633 nm": 61, "650 nm": 61}, "permittivity_at_633_nm": {"ε1": -7.1, "ε2": 17}, "interband_ε2": {"0.5 eV": 41, "0.75 eV": 38, "1 eV": 31, "1.25 eV": 24, "1.5 eV": 19, "2 eV": 17, "3 eV": 11, "5 eV": 5.3}, "plasmonic_quality_−ε1/ε2_at_633_nm": 0.41, "colour_CIELAB": {"L*": 82, "a*": 0, "b*": 3, "C*": 3}, "sunlight_absorbed_by_an_opaque_piece_percent": 32, "daylight_through_a_10_nm_film_percent": 26, "width_of_hyperbolic_range_eV": 0.0, "absorption_of_a_small_sphere_in_water_um2_per_um3": {"400 to 700 nm": 18, "700 to 1350 nm": 4.8}, "mean_interband_ε2_from_800_to_2500_nm": 30}, "ground_state": {"method": "r²SCAN", "program": "dft", "energy_above_hull_meV_per_atom": 80, "magnetic_order": "ferromagnetic"}, "notes_on_the_results": {"notes": ["The free electrons' plasma energy is 6.39 eV (6.5 across c and 6.1 along c). With the transitions between bands, the lowest plasmon lies at 4.84 eV, where the mean ε₁ rises through zero and ε₂, with the free electrons' part, is 4.5. With such a loss a zero counts only if its width is under a fifth of its energy, and this one's width is 0.95 eV. By axis, the lowest plasmons are: 4.85 eV across c and none under 8 eV (a zero at 4.78 eV is too damped) along c.", "Up to 8 eV, the mean ε₂ of the transitions between bands has a local peak of 9.1 at 5.4 eV. It is already over 1 at 0.3 eV, the lowest energy that is looked at, so no onset is given. It is over 1 at the plasmon, so no clear window, in which it would stay under 1, opens there.", "Between 0.5 and 5 eV, a small sphere of it in water absorbs with its most prominent peak at 4.68 eV, where its cross-section for each volume is 80 μm² per μm³ and ε is −1.2 + 5.2i for the polarisation that absorbs most. The sphere's plasmon needs ε₁ near −3.5 and a small ε₂.", "From 5.31 eV to 5.42 eV, ε₁ is negative for one polarisation and positive for another, and that is the widest of several such stretches. But to count as hyperbolic it has to be larger in size than ε₂ in both, and no such range is 0.05 eV wide. Within that stretch it comes nearest at 5.35 eV, where ε is −0.86 + 8.8i across c and 1.1 + 9.8i along c.", "The remaining notes are on the crystal's structure and ground state.", "The crystal's relaxation began in space group Pm-3m with 2 atoms in the primitive cell, and didn't keep that symmetry.", "Another structure of this formula, one from the Materials Project in space group R-3m, lies 41 meV per atom below the crystal.", "DFT often gives a metal weak moments that the real one lacks, so this one's may not be real."]}, "run_times": {"this_property": ["r²SCAN single point with independent-particle optics (2 atoms, 9,386 k-points, 4,693-point k-mesh for the optics, 34 bands, k·p interpolation between the k-points, spin-polarised): 65 s on 4 vCPUs (AMD EPYC)."]}}